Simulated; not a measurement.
{"formula": "Cs3AuHF", "space_group": "P2_1/m", "property": "band gap", "method": {"name": "HSE06, without phonons or spin–orbit coupling, but for the values that name the coupling", "program": "dft", "known_error": "In our tests on 150 semiconductors to which it gave 1 to 4 eV, HSE06 missed the measured gap by 0.3 eV on average, and was up to about 1 eV too narrow in ionic ones."}, "notes": ["HSE06's band edges were sought on its k-mesh, at points where the ground state's bands lie at or near their edges, and where its own levels pointed to a narrower gap. So a place that symmetry doesn't fix is usually taken from those bands, and is only rough.", "The change that spin–orbit coupling makes to the gap is from HSE06 made self-consistent with it.", "Coordinates of k are in the reciprocal axes of the conventional cell."], "caution": "The crystal's structure or ground state is in some doubt; see the notes after the results.", "structure": {"cell": {"a": 8.05, "b": 4.599, "c": 11.457, "beta": 103.01}, "sites": [["Cs", "2e", 0.0634, 0.25, 0.1627], ["Cs", "2e", 0.5312, 0.25, 0.1547], ["Cs", "2e", 0.7122, 0.25, 0.526], ["Au", "2e", 0.1568, 0.25, 0.6852], ["H", "2e", 0.7394, 0.25, 0.9428], ["F", "2e", 0.3756, 0.25, 0.3527]], "relaxed_in": "r²SCAN+rVV10", "starting_structure": "a calculated one from the Alexandria database"}, "values": {"band_gap_eV": 3.09, "gap_type": "indirect, but nearly direct", "valence_top_at": "near k = (0, 0.47, 0.08)", "conduction_bottom_at": "zone-boundary point k = (0, 0.5, 0.5)", "least_direct_gap_eV": 3.11, "least_direct_gap_at": "zone-boundary point k = (0, 0.5, 0.5)", "band_gap_with_spin_orbit_eV": 3.04, "least_direct_gap_with_spin_orbit_eV": 3.05}, "ground_state": {"method": "r²SCAN+rVV10", "program": "dft", "energy_above_hull_meV_per_atom": 57, "band_gap_eV": 2.57, "band_gap_with_spin_orbit_eV": 2.5, "magnetic_order": "none"}, "notes_on_the_results": {"notes": ["At their nearest, the two edges' k-points lie 0.24 Å⁻¹ apart.", "The remaining notes are on the crystal's structure and ground state.", "The crystal's relaxation moved far from the starting structure."]}, "run_times": {"this_property": ["HSE06 single point with band energies, 2 runs (12 atoms): 23 s (30 k-points, bands at 7 k-points) and 26 s (12 k-points, bands at 2 k-points) on 16 vCPUs (Intel Xeon).", "HSE06+SOC single point with band energies (12 atoms, 12 k-points, bands at 2 k-points): 62 s on 16 vCPUs (AMD EPYC).", "Together these used 30 vCPU-minutes."]}}